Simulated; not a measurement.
{"formula": "SrRhGe", "space_group": "P4/nmm", "property": "plasma frequency and Fermi velocity", "method": {"name": "r²SCAN+rVV10", "program": "The DFT code and BoltzTraP2 26.3.1", "known_error": "In our tests on 28 metals, its plasma frequencies missed the measured ones by 13% in the median and were mostly too high, most of all in the magnets Fe and FeSn, at 1.7 and 2.6 times the measured."}, "notes": ["BoltzTraP2 interpolated the bands from 147 irreducible k-points. The sums over the Fermi surface are at 300 K, without spin–orbit coupling. The plasma frequency is Drude's, unscreened. All electrons are taken to have one mean free path λ, which isn't calculated. Correlations that make electrons heavier are left out."], "values": {"plasma_frequency_eV": 3.46, "rms_fermi_velocity_1e5_m_per_s": 4.98, "resistivity_times_mean_free_path_1e-16_ohm_m2": 20.8, "lowest_plasma_frequency_eV": 3.19, "highest_plasma_frequency_eV": 3.96, "resistivity_times_mean_free_path_along_best_axis_1e-16_ohm_m2": 16.4, "resistivity_times_mean_free_path_along_worst_axis_1e-16_ohm_m2": 23.9}, "structure": {"origin_choice": 2, "cell": {"a": 4.143, "c": 8.594}, "sites": [["Sr", "2c", 0.25, 0.25, 0.3074], ["Rh", "2a", 0.75, 0.25, 0], ["Ge", "2c", 0.25, 0.25, 0.8466]], "relaxed_in": "r²SCAN+rVV10", "starting_structure": "a calculated one from the Open Quantum Materials Database"}, "ground_state": {"method": "r²SCAN+rVV10", "program": "dft", "energy_above_hull_meV_per_atom": 0, "magnetic_order": "none"}, "notes_on_the_results": {"notes": ["The plasma frequency is 3.19 eV in the ab plane and 3.96 along c, with a root mean square of 3.46. On their own k-mesh, these sums have 0.45 states per eV and atom at the Fermi level.", "The resistivity times λ is 23.9 × 10⁻¹⁶ Ω m² in the ab plane and 16.4 along c, with a harmonic mean of 20.8."]}, "run_times": {"this_property": ["r²SCAN+rVV10 single point with band energies (6 atoms, 294 k-points, bands at 60 k-points): 16 s on 4 vCPUs (AMD EPYC).", "r²SCAN+rVV10 single point with band energies, 2 runs (6 atoms, 294 k-points): 9 s (bands at 147 k-points) and 18 s (bands at 320 k-points) on 16 vCPUs (AMD EPYC).", "BoltzTraP2, band interpolation and Boltzmann transport, 2 runs (6 atoms, 5 bands): 5 s (147 irreducible k-points) and 6 s (60 irreducible k-points) on 4 vCPUs (AMD EPYC).", "Together these used 9.0 vCPU-minutes."]}}